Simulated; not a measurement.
{"material": "amorphous B₃₄Al₃₃Si₃₃ oxide", "family": "silicate glasses and oxynitrides", "design": {"base": "Si", "second": "B", "second_percent": 34, "third": "Al", "third_percent": 33, "fourth": null, "fourth_percent": 0, "nitrogen": 0}, "nominal_atomic_percent": {"Al": 12.38, "B": 12.76, "O": 62.48, "Si": 12.38}, "method": "The learned potential PET-MAD-S 1.6 cooled 6 melts of about 100 atoms (starting temperature 4000 to 4500 K) at 110 to 120 K/ps, with its pressure corrected to DFT's, to 45% of their starting temperature, and then to 300 K in a few ps. r²SCAN+rVV10 then relaxed each glass's atoms and volume at 0 K. Springs kept the hot anions from pairing. So fast a quench leaves more disorder than a real glass has, and the composition may really crystallise or unmix. VASP then calculated the cells in r²SCAN+rVV10 at one k-point, without spin. A cell counts as relaxed if no force is over 0.15 eV/Å. A learned potential proposes how the ions follow a strain or a field, and directions in which it slides are pinned. That can leave one cell's modulus a fifth too high. The moduli are Voigt's averages, an upper bound. Neighbours are counted within 1.32 times the cation's usual distance to its three nearest anions, and their means are over the cations. The mean bond length averages each kind of bond's median. The formation energy is from the elements' crystals and molecules, whose runs had their own cutoff and k-meshes, with no correction. The electrons' responses are plain r²SCAN's. The spectrum is of independent electrons on a finer mesh, with the empty bands raised by HSE06's shift. Tauc's line is fitted where α is 30,000 to 200,000 per cm, and no gap is given where it ends well below the cells' lowest transitions. The index is at 633 nm, from ε∞ in a finite field, with that spectrum's dispersion.", "check_against_measurements": {"summary": "Against measurements on dense films and bulk glasses of oxides and oxynitrides, this method's mean error, and its root-mean-square error in a change, were: density 1% low and 5% (45 cases); Young's modulus 18% low and 21% (29 cases); index 1% high and 3% (34 cases); dielectric constant κ 3% low and 37% (76 cases); Tauc gap 13% low and 23% (31 cases, and 1 with no value). Over amorphous materials of all sorts, they were 1% high and 2% for 50 bond lengths, and 1% high and 13% for 53 coordination numbers. No formation energy or thermal conductivity was compared.", "properties": {"density": {"bar": "met", "least_change_taken_as_resolved": "12%"}, "Young's modulus": {"bar": "missed, with an error in a change of 21% (23% among films), against a bar of 11% and 64% for predicting no change", "least_change_taken_as_resolved": "26%"}, "refractive index": {"bar": "missed, with an error in a change of 4.1% among films, against a bar of 3.5% and 19% for predicting no change", "least_change_taken_as_resolved": "7%"}, "dielectric constant κ": {"bar": "missed, with an error in a change of 37% (45% among films), against a bar of 15% and 90% for predicting no change", "least_change_taken_as_resolved": "57%"}, "Tauc gap": {"bar": "missed, with an error in a change of 23%, against a bar of 9% and 39% for predicting no change", "least_change_taken_as_resolved": "26%"}, "mean bond length": {"bar": "missed, with an error in a change of 2.7% among films, against a bar of 2% and 22% for predicting no change", "least_change_taken_as_resolved": "4%"}, "mean coordination number": {"bar": "missed, with an error in a change of 13% (15% among films), against a bar of 10% and 69% for predicting no change", "least_change_taken_as_resolved": "17%"}}}, "density_g_per_cm3": {"mean": 2.319, "standard_error": 0.04, "cells": 6}, "youngs_modulus_gpa": {"mean": 62.596, "standard_error": 7.299, "cells": 5}, "refractive_index": {"mean": 1.519, "standard_error": 0.013, "cells": 4}, "static_dielectric_constant": {"mean": 4.907, "standard_error": 0.123, "cells": 4}, "tauc_gap_ev": {"mean": 6.878, "standard_error": 0.115, "cells": 4}, "mean_coordination": {"mean": 3.768, "standard_error": 0.022, "cells": 6}, "mean_bond_length_angstrom": {"mean": 1.61, "standard_error": 0.005, "cells": 6}, "formation_energy_ev_per_atom": {"mean": -2.862, "standard_error": 0.005, "cells": 6}, "reuss_lower_bound_on_youngs_modulus_gpa": 53.501, "neighbours": {"Al": {"O": {"number": 4.257, "median_distance_angstrom": 1.777}}, "B": {"O": {"number": 3.066, "median_distance_angstrom": 1.375}}, "O": {"Al": {"number": 0.845, "median_distance_angstrom": 1.777}, "B": {"number": 0.625, "median_distance_angstrom": 1.375}, "Si": {"number": 0.794, "median_distance_angstrom": 1.618}}, "Si": {"O": {"number": 4.0, "median_distance_angstrom": 1.618}}}, "spectrum": {"note": "Near and below the gap it includes the defect states that so fast a quench leaves.", "photon_energy_ev": [5.9, 6.4, 6.9, 7.4, 7.9, 8.4, 8.9, 9.4, 9.9], "epsilon_2": [0.001, 0.015, 0.042, 0.089, 0.184, 0.361, 0.615, 0.915, 1.358]}, "notes_on_the_results": {"remarks": ["Cell 4 gave no elastic constants. They came out unstable, which this method's noise can cause.", "HSE06's highest filled and lowest empty levels at Γ, which may be a defect's, lie 6.12, 5.60, 5.76, 6.28 eV apart in the cells. It puts the six levels on each side of the gap 1.13 eV further apart, on average, than r²SCAN does.", "Tauc's line is fitted to the cells' mean r²SCAN spectrum of independent electrons, raised by that much, where α is 30,000 to 200,000 cm⁻¹. α first reaches 10,000 cm⁻¹ at 7.10 eV and 100,000 cm⁻¹ at 8.55 eV.", "The cells' own indices are 1.544, 1.524, 1.484, 1.525, and those cells' mean density is 2.327 g/cm³."]}, "run_times": ["melt and quench on the learned potential PET-MAD-S 1.6 (with VASP's single points, to correct its pressure), 6 runs (96 to 104 atoms): 5,415 to 9,594 s each on 4 vCPUs (AMD EPYC, Intel Xeon).", "r²SCAN+rVV10 relaxation in VASP, 6 runs (96 to 104 atoms): 299 to 595 s each on 16 vCPUs (AMD EPYC, Intel Xeon).", "r²SCAN response to a field in VASP, 4 runs (99 to 104 atoms): 935 to 1,406 s each on 16 vCPUs (AMD EPYC, Intel Xeon).", "r²SCAN response to a field in VASP (again, by damped steps, as the Born charges had missed their sum rule), 3 runs (99 to 101 atoms): 1,525 to 1,967 s each on 16 vCPUs (AMD EPYC).", "r²SCAN+rVV10 force constants in VASP, 4 runs (99 to 104 atoms): 338 to 864 s each on 16 vCPUs (AMD EPYC, Intel Xeon).", "r²SCAN+rVV10 elastic constants in VASP, 5 runs (96 to 101 atoms): 774 to 1,507 s each on 16 vCPUs (AMD EPYC, Intel Xeon).", "HSE06 levels in VASP, 4 runs (99 to 104 atoms): 114 to 183 s each on 16 vCPUs (AMD EPYC).", "r²SCAN optical spectrum in VASP, 4 runs (99 to 104 atoms): 418 to 500 s each on 16 vCPUs (AMD EPYC, Intel Xeon).", "r²SCAN+rVV10 elastic constants in VASP, with no result: 1,220 s on 16 vCPUs (AMD EPYC)."]}